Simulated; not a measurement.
{"formula": "CrP2O7", "space_group": "P-1", "property": "effective masses", "method": {"name": "r²SCAN+U without spin–orbit coupling or phonons, as the bare bands' conductivity masses, averaged over each edge's carriers at 300 K", "program": "The DFT code and BoltzTraP2 26.3.1"}, "notes": ["A carrier's mass is the harmonic mean over directions.", "The distance to the next band is the least at one k-point, among the states within 0.1 eV of the edge.", "The moments are held in their order, which a real crystal may have lost at 300 K. Another order, even of nearly the same energy, can halve or double a heavy mass.", "Values are capped at 50 mₑ. A heavier mass is only rough, and the interpolation's noise can make it far too light.", "These masses can depend strongly on the U, and with the same U two codes differed by a quarter in one of our tests. Real carriers in such a crystal may hop as small polarons, which are left out.", "The remaining notes are on the crystal's structure and ground state.", "In our tests on oxides, the gap in r²SCAN with a U missed measured ones by 0.5 eV on average, and was about as often too wide as too narrow.", "r²SCAN+U can choose the wrong magnetic order, or give one to a crystal that really has none."], "caution": "Some of these results are doubtful; see the notes after them.", "values": {"electron_mass_mₑ": 4.4, "electron_masses_by_direction_mₑ": {"along b": 1.5, "at 8° from [101]": "over 50", "at 10° from [10−1]": "over 50"}, "electron_density_of_states_mass_mₑ": 8.7, "effective_density_of_conduction_states_at_300_K_per_cm3": 6.4e+20, "distance_to_the_next_conduction_band_of_its_spin_eV": 0.14, "hole_mass_mₑ": 8.0, "hole_masses_by_direction_mₑ": {"along a": 2.8, "at 21° from [01−1]": "over 50", "at 24° from [011]": "over 50"}, "hole_density_of_states_mass_mₑ": 12, "effective_density_of_valence_states_at_300_K_per_cm3": 1.1e+21, "distance_to_the_next_valence_band_of_its_spin_eV": 0.0}, "structure": {"cell": {"a": 6.303, "b": 6.368, "c": 6.509, "alpha": 84.2, "beta": 67.7, "gamma": 88.56}, "sites": [["Cr", "2i", 0.1162, 0.3551, 0.2984], ["P", "2i", 0.1392, 0.8657, 0.1916], ["P", "2i", 0.3448, 0.6205, 0.8228], ["O", "2i", 0.0415, 0.67, 0.3557], ["O", "2i", 0.0562, 0.0835, 0.9077], ["O", "2i", 0.1905, 0.0511, 0.2867], ["O", "2i", 0.1908, 0.6946, 0.7017], ["O", "2i", 0.252, 0.4247, 0.9834], ["O", "2i", 0.3484, 0.8031, 0.9867], ["O", "2i", 0.4079, 0.3928, 0.331]], "relaxed_in": "r²SCAN+U (U = 1 eV on Cr)", "starting_structure": "a calculated one from the Alexandria database"}, "ground_state": {"method": "r²SCAN+U", "program": "dft", "energy_above_hull_meV_per_atom": 76, "magnetic_order": "antiferromagnetic"}, "notes_on_the_results": {"notes": ["Electrons: 1.49 mₑ along b, 500 at 8° from [101] and 620 at 10° from [10−1], with a harmonic mean of 4.43. Their density-of-states mass, with all bands and valleys, is 8.67 mₑ. At the edge's own wavevector, the next band of its spin lies 0.15 eV higher. Among the states within 0.1 eV of the edge, that vertical distance falls to about 0.14 eV.", "Holes: 2.75 mₑ along a, 110 at 21° from [01−1] and 260 at 24° from [011], with a harmonic mean of 7.97. Their density-of-states mass, with all bands and valleys, is 12.5 mₑ. At the edge's own wavevector, the next band of its spin lies 0.02 eV lower. Among the states within 0.1 eV of the edge, that vertical distance falls to zero.", "The magnetic cell is twice as large as the crystal's primitive cell. That folds the bands, so the next band can be the same one, brought from another wavevector.", "The remaining notes are on the crystal's structure and ground state.", "Another structure of this formula, one from the Materials Project in space group P2_1, lies 53 meV per atom below the crystal."], "on_the_method": {"known_error": "We have no test on magnets or on bands as narrow as its electrons' and holes', whose masses depend strongly on the functional and the U, and whose real carriers often hop as small polarons."}}, "run_times": {"this_property": ["r²SCAN+U single point with band energies, 6 runs (40 atoms, 84 k-points, spin-polarised): from 25 s (bands at 1 k-point) to 5.2 min (bands at 292 k-points) on 16 vCPUs, summing to 13 min.", "BoltzTraP2, band interpolation and Boltzmann transport (40 atoms, 16 bands, 582 irreducible k-points): 7 s on 4 vCPUs (AMD EPYC).", "Together these used 3.5 vCPU-hours."]}}